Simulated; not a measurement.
{"formula": "Mg4IrPtSn2", "space_group": "P-6m2", "property": "Mössbauer parameters", "of": {"nucleus": "193Ir"}, "method": {"name": "r²SCAN", "program": "dft", "known_error": "These runs use's own PAW data, which differ from the ground state's."}, "notes": ["Spin–orbit coupling is left out, which can move the gradients at and beside Ir, Pt and Sn. In our tests it moved some heavy elements' by next to nothing, and Bi's in Bi₂Se₃ by over half."], "values": {"sites": {"Ir": {"isomer_shift_mm_per_s": -0.06, "quadrupole_splitting_mm_per_s": -0.47, "Vzz_1e21_V_per_m2": -3.07, "asymmetry": 0, "Vzz_axis": "along c (towards a neighbouring Mg)"}}}, "structure": {"cell": {"a": 4.565, "c": 8.573}, "sites": [["Mg", "2g", 0, 0, 0.3217], ["Mg", "2h", "1/3", "2/3", 0.169], ["Ir", "1a", 0, 0, 0], ["Pt", "1d", "1/3", "2/3", 0.5], ["Sn", "1e", "2/3", "1/3", 0], ["Sn", "1f", "2/3", "1/3", 0.5]], "relaxed_in": "r²SCAN", "starting_structure": "a calculated one from the Open Quantum Materials Database"}, "ground_state": {"method": "r²SCAN", "program": "dft", "energy_above_hull_meV_per_atom": 0, "magnetic_order": "none"}, "notes_on_the_results": {"notes": ["The parameters are for atoms at rest. Velocities are for the γ ray of 73 keV. The splitting has the sign of eQVzz, for the ground level's tabulated quadrupole moment Q of +751 mb (Stone, IAEA, INDC(NDS)-0833, 2021).", "At Ir, a coarser mesh of k-points changes the quadrupole splitting by 0.04 mm/s.", "By Löwdin's projections in the DFT code, Ir's d orbitals hold 8.53 electrons, and dxy + dx²−y² − (dxz + dyz)/2 − dz² is −0.08, with z along the axis of Vzz. These counts move charge from anions to cations, so they compare only between sites with like neighbours, and to about 0.03 electron. A positive imbalance makes Vzz more positive, but uneven p orbitals, which aren't counted, often outweigh it.", "The isomer shift is against Ir metal, from the density at the nucleus by a straight line that is fitted to the measured shifts of 7 sites. So few sites make the known error itself unsure, and five of them are complex ions, which we calculated in salts of our own choice."]}, "run_times": {"this_property": ["r²SCAN single point with electric field gradients (8 atoms, 3,240 k-points): 61 s on 4 vCPUs (Intel Xeon).", "r²SCAN single point with electric field gradients on a coarser k-mesh as a check (8 atoms, 1,568 k-points): 34 s on 4 vCPUs (Intel Xeon).", "r²SCAN single point (8 atoms, 726 k-points): 27 s on 4 vCPUs (AMD EPYC).", "Together these used 8.1 vCPU-minutes."]}}